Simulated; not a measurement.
{"formula": "LuSeBr", "space_group": "Pmmn", "property": "relaxed structure and formation energy", "method": {"name": "r²SCAN+rVV10", "program": "dft", "known_error": "On layered crystals in our tests, it missed measured formation enthalpies by 0.08 eV per atom and volumes by 1.9% on average. Its competing phases and elements may have used any of our builds. Put on one zero, their energies agreed within 0.13 meV per atom in nine of ten, but about one magnetic run in fifty ended in another state."}, "notes": ["The hull is built from a list of measured and predicted phases of these elements, in the same method. Most of those were relaxed by a learned potential and then loosely by DFT, which in a few left the potential's cell as it was.", "The formation energy is relative to hcp Lu (ferromagnetic in r²SCAN+rVV10, unlike the real metal; the moments lower that metal by about 25 meV per Lu atom), trigonal Se and solid Br₂.", "Our list of phases has no other structure of this formula, so none was compared.", "The gap in r²SCAN+rVV10 is typically 20 to 30% too narrow, by our tests."], "caution": "Some of these results are doubtful; see the notes after them.", "structure": {"origin_choice": 2, "cell": {"a": 3.986, "b": 5.524, "c": 7.901}, "sites": [["Lu", "2a", 0.25, 0.25, 0.1399], ["Se", "2b", 0.25, 0.75, 0.109], ["Br", "2b", 0.25, 0.75, 0.6207]], "relaxed_in": "r²SCAN+rVV10", "before_relaxation": {"source": "a calculated one, made by putting other elements into a structure from the Materials Project or the Crystallography Open Database and relaxing it with the learned potential PET-OMat", "space_group": "Pmmn", "origin_choice": 2, "cell": {"a": 4.016, "b": 5.557, "c": 10.407}, "sites": [["Lu", "2a", 0.25, 0.25, 0.1088], ["Se", "2b", 0.25, 0.75, 0.081], ["Br", "2b", 0.25, 0.75, 0.7079]]}}, "values": {"formation_energy_eV_per_atom": -2.083, "energy_above_hull_meV_per_atom": 0, "cohesive_energy_eV_per_atom": 5.01, "band_gap_eV": 2.57, "gap_is_direct": true, "least_direct_gap_eV": 2.57, "density_g_per_cm3": 6.37, "volume_Å3_per_atom": 28.99, "magnetic_order": "none", "dimensions_of_bonding": 2, "is_polar": false, "nearest_neighbours_Å": {"Lu–Br": 2.75, "Lu–Se": 2.77}, "neighbours": {"Lu": "2 Br at 2.75 Å and 4 Se (2 at 2.77 and 2 at 2.80 Å) [LuBr₂Se₄ octahedron, angles 86 to 93°]", "Se": "4 Lu (2 at 2.77 and 2 at 2.80 Å)", "Br": "2 Lu at 2.75 Å (93° apart)"}, "shortest_distances_of_other_pairs_Å": {"Lu–Lu": 3.99}, "lowest_mixture_of_other_formulas": [{"formula": "Lu2Se3", "space_group": "Fddd", "share_of_atoms": 0.556, "formation_energy_eV_per_atom": -2.095, "structure_is_from": "the Materials Project"}, {"formula": "LuBr3", "space_group": "C2/m", "share_of_atoms": 0.444, "formation_energy_eV_per_atom": -2.062, "structure_is_by_analogy": true}], "energy_above_that_mixture_meV_per_atom": -2}, "notes_on_the_results": {"notes": ["DFT reaches this structure both by itself and after a learned potential has taken the relaxation's first steps. No distortion of lower symmetry was looked for, except any that an order of spins or orbitals brings, so the crystal may be unstable against one.", "The crystal's relaxation moved far from the starting structure.", "Through its 4 Se and 2 Br, Lu shares edges with 6 Lu, and corners with 2 Lu (Lu–Se–Lu 170°).", "The strongest bonds, judged by their lengths, form layers, and the shortest contact between those is Br–Br at 3.90 Å.", "No moments survive from a start with parallel spins.", "The band gap is direct, at Γ."]}, "run_times": {"relaxation_and_ground_state": ["r²SCAN+rVV10 single point, 2 runs (6 atoms, spin-polarised): 13 s (48 k-points) and 15 s (40 k-points) on 4 vCPUs (Intel Xeon).", "r²SCAN+rVV10 relaxation, 3 runs (6 atoms): from 13 s (36 k-points, 6 steps) to 23 s (48 k-points, 8 steps) on 4 vCPUs (Intel Xeon), summing to 56 s.", "r²SCAN+rVV10 relaxation (6 atoms, 210 k-points, 2 steps): 9 s on 16 vCPUs (Intel Xeon).", "r²SCAN+rVV10 single point with band energies, 3 runs (6 atoms, 48 k-points): from 9 s (bands at 7 k-points) to 24 s (bands at 87 k-points) on 4 vCPUs (Intel Xeon), summing to 43 s.", "Together these used 11 vCPU-minutes."]}}